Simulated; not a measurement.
{"title": "Diffusion of W through CoSi₂, by Co vacancies", "series": ["Guests in CoSi₂, on the Co site", "W in silicides, on a metal's site"], "method": "Plane-wave PAW DFT in our DFT code, in a neutral periodic cell of the ideal crystal, of fixed size, at 0 K, with no zero-point energy or spin–orbit coupling. The learned potential PET-OMat-S 1.0 proposed starting structures, and gives none of the values. r²SCAN relaxed them with quicker settings: a 2×2×2 k-mesh, a smearing of 0.2 eV, coarser grids, larger cores for a host's late metals, and plane waves that fade out around 390 eV. r²SCAN's energies are single points at those structures, on a 5×5×5 mesh (interpolated from a coarser one) with that cutoff at 510 eV and a search for lower electronic and magnetic states, and are extrapolated from a smearing of 0.1 eV to none. PBEsol, RPBE and optB86b-vdW gave single points on the coarse mesh, with spin only where r²SCAN has moments and with those structures stretched to each one's own lattice, and take r²SCAN's correction for the mesh.", "search": "The potential found 25 forms and tried 119 paths between them. r²SCAN then made 21 relaxations, screened the saddles that could matter by single points, and made 11 climbing-image elastic bands, from bent starts. No saddle's vibrations were calculated. The search allows one vacancy, within 6.8 Å of the guest, and at most one host atom on a wrong site, so it leaves out clusters of vacancies. This is diffusion through the perfect lattice, while in a real film grain boundaries are often much faster.", "definitions": "The migration barrier is the highest saddle of the lowest path found on which the guest can travel without end, over the defect's lowest form. The pair has to travel as a whole, so the vacancy must also get round the guest, or leave it and come back. A binding energy is positive where the two attract. The activation energies are the highest saddle over the lone guest on its site, with and without the cost of making the vacancy, and hold at low temperature while few guests are paired. But where a vacancy costs less than the binding energy, most guests on these sites are paired in equilibrium, so the one with equilibrium vacancies counts from the pair, and equals the migration barrier. Clusters aren't allowed for. A guest that prefers another sort of site has to pay that difference too. A removed host atom goes to a reservoir at either of two limits. Each is where the host meets that pure element (hexagonal close-packed Co; diamond-cubic Si) or, if that comes first, where the other element's vacancies cost nothing. Each method has its own limits, which are named as in r²SCAN. These are outer bounds, which ignore antisites, the host's other compounds and any that the guest would form. A relaxation volume is by how much the defect would swell a free crystal, and directions are on the conventional cell's three axes.", "known_errors": "Against measurements, the main method's activation energies with equilibrium vacancies, taken at a pure element's chemical potential or midway between the two and not at these records' narrower limits, were 51% off on average (2.25 eV, and at worst 101% too high, for Mo in MoSi₂) for 10 cases in TiC, ZrC, NbC, NiAl, MoSi₂, TiSi₂, CoSi₂ and TiN, and 9 were too high. That misses our mark for the values. The other functionals erred alike. The cell's size and the search's limits explain a part. The rest, which wasn't tested, is probably that real samples are off stoichiometry, and diffuse by clusters of defects or along boundaries. So diffusion in a real film may be many decades faster. The barrier wasn't checked apart from the other terms. In tests, a final mesh 1.6 times as dense moved 9 barriers by 0.01 eV on average (0.4% of their size, and 0.03 eV at most), and 21 vacancies' formation energies by 0.03 eV on average (1.4% of their size, and 0.13 eV at most). Cells of twice the size moved 14 barriers by 0.09 eV on average (3.0% of their size, and 0.39 eV at most), and 12 vacancies' formation energies by 0.07 eV on average (2.3% of their size, and 0.29 eV at most). VASP in our DFT code's place moved 7 barriers by 0.01 eV on average (0.3% of their size, and 0.02 eV at most), and 4 vacancies' formation energies by 0.01 eV on average (0.3% of their size, and 0.02 eV at most). The search can miss a lower path or form. Of 53 routes that a test searched again, twice as hard and with other potentials, 4 ended with a saddle or a resting form over 0.1 eV lower, and 2 with one that much higher, by up to 23% of the barrier. Binding energies are less sure in proportion. The denser mesh moved 7 of them by 0.03 eV on average (9% of their size, and 0.06 eV at most), and the larger cells moved 10 by 0.04 eV (10%, and 0.14 eV at most).", "doubts": ["Some of these results are doubtful; see the notes after them."], "host": {"name": "CoSi₂", "structure": "fluorite", "space_group": "Fm-3m (225)", "r²SCAN lattice constants, Å": [5.316, 5.316, 5.316], "r²SCAN bulk modulus, GPa": 197, "supercell": "192 sites, at least 15.04 Å from their images", "formation energy, eV per atom": {"r²SCAN": -0.41, "PBEsol": -0.58, "RPBE": -0.41, "optB86b-vdW": -0.45}, "r²SCAN mean Bader charges, e": {"Co": -1.16, "Si": 0.58}, "r²SCAN chemical potentials, in eV from the pure elements'": {"Co-rich": {"Co": 0.0, "Si": -0.62}, "Si-rich": {"Co": -1.23, "Si": 0.0}}}, "values": {"migration barrier, eV": {"PBEsol": 2.44, "RPBE": 2.25, "optB86b-vdW": 2.34}, "vacancy's formation energy, eV": {"against pure Co": {"r²SCAN": 2.06, "PBEsol": 2.29, "RPBE": 2.05, "optB86b-vdW": 2.11}, "Co-rich": {"r²SCAN": 2.06, "PBEsol": 2.29, "RPBE": 2.05, "optB86b-vdW": 2.11}, "Si-rich": {"r²SCAN": 0.83, "PBEsol": 0.55, "RPBE": 0.81, "optB86b-vdW": 0.77}}, "activation energy with equilibrium vacancies, eV": {"Co-rich": {"PBEsol": 3.78, "RPBE": 3.48, "optB86b-vdW": 3.6}, "Si-rich": {"PBEsol": 2.44, "RPBE": 2.25, "optB86b-vdW": 2.34}}, "the path's highest hop that moves the guest": {"in which": "the guest moves 1.88 Å", "its top over the lowest pair, eV": {"r²SCAN": 1.43, "PBEsol": 1.37, "RPBE": 1.26, "optB86b-vdW": 1.3}}, "directions": "That barrier is for travel in all three dimensions."}, "rates": {"about": "Each is log₁₀ of a rate in s⁻¹, as ν exp(−E/kT) with that functional's energy. ν is 5.3 THz, the frequency in a sine-shaped well of the limiting hop's r²SCAN height, length and mass. That leaves out the entropy and the number of equivalent hops, which can add two or more decades, and an error of 0.1 eV is 0.75 decades at 400 °C.", "one pair's passages over the highest saddle": {"100 °C": {"r²SCAN": -20.2, "PBEsol": -20.3, "RPBE": -17.7, "optB86b-vdW": -18.9}, "400 °C": {"r²SCAN": -5.5, "PBEsol": -5.6, "RPBE": -4.1, "optB86b-vdW": -4.8}, "800 °C": {"r²SCAN": 1.3, "PBEsol": 1.3, "RPBE": 2.1, "optB86b-vdW": 1.7}}}, "the lowest form, in r²SCAN": {"form": "The guest lies off the sites, 2.22 Å from the nearest. Empty sites: Co (2.6 Å from the guest), Co (4.5 Å from the guest).", "guest's nearest atoms' distances, Å": {"Si": [2.42, 2.42, 2.44, 2.49, 2.51, 2.51, 2.54, 2.58], "Co": [2.63, 2.63, 2.68, 2.69, 2.69]}, "guest's Bader charge, e": 0.2, "guest's Bader volume, Å³": 14.0, "guest's moment, μB": 0.0, "relaxation volume, Å³": 7.1, "atoms around the guest (x y z from it, Å)": "Si 1.49 -1.41 1.29; Si -1.41 1.49 1.29; Si 1.48 1.48 1.26; Si -1.40 -1.40 -1.50; Si -1.41 1.44 -1.49; Si 1.44 -1.41 -1.49; Si 1.45 1.45 -1.50; Si -1.52 -1.52 1.44; Co 0.00 -2.63 -0.05; Co -2.63 0.00 -0.05; Co 0.02 0.02 -2.68; Co 0.02 2.69 -0.10; Co 2.69 0.02 -0.10"}, "the highest saddle, in r²SCAN": {"on a hop in which": "an atom of Co moves 2.66 Å", "that atom's nearest atoms' distances, Å": {"Si": [2.17, 2.2, 2.21, 2.22], "Co": [2.71, 2.71]}, "guest's nearest atoms' distances, Å": {"Si": [2.41, 2.42, 2.44, 2.48, 2.53, 2.56, 2.57, 2.6], "Co": [2.69, 2.72, 2.74, 2.77, 2.88]}, "guest's Bader charge, e": 0.22, "guest's Bader volume, Å³": 14.6, "guest's moment, μB": 0.03, "relaxation volume, Å³": 13.0}, "path": {"about": "Energies here are r²SCAN's with the quicker settings, over form A, which is the lowest with the final ones. These hops can be repeated without end, and each round advances the guest by 1.88 Å along [0 1 1] on average.", "forms": {"A": {"energy, eV": 0.0, "form": "The guest lies off the sites, 2.22 Å from the nearest. Empty sites: Co (2.6 Å from the guest), Co (4.5 Å from the guest)."}, "B": {"energy, eV": 1.65, "form": "The guest lies off the sites, 2.26 Å from the nearest. Empty or shared sites: Co (2.6 Å from the guest), Co (2.6 Å from the guest), Co (4.6 Å from the guest). An atom of Co (3.8 Å from the guest) lies off the sites, 2.29 Å from an atom of Si."}, "C": {"energy, eV": 0.33, "form": "The guest lies off the sites, 0.7 Å from the nearest. Empty sites: Co (0.7 Å from the guest), Co (3.7 Å from the guest)."}, "D": {"energy, eV": 0.63, "form": "The guest is on a site of Si, 0.46 Å from its centre. Empty or shared site: Co (1.8 Å from the guest). An atom of Si (2.5 Å from the guest) stands on a site of Co."}}, "hops": [{"from": "A", "to": "B", "in which": "an atom of Co moves 2.66 Å", "top, eV": 2.42}, {"from": "B", "to": "A", "in which": "an atom of Co moves 2.66 Å", "top, eV": 2.42}, {"from": "A", "to": "C", "in which": "the guest moves 1.88 Å", "top, eV": 1.45}, {"from": "C", "to": "D", "in which": "an atom of Si moves 1.65 Å and the guest moves 1.41 Å", "top, eV": 0.82}, {"from": "D", "to": "D", "in which": "an atom of Si moves 2.25 Å and an atom of Si moves 2.25 Å", "top, eV": 1.71}, {"from": "D", "to": "C", "in which": "an atom of Si moves 1.65 Å and the guest moves 1.41 Å", "top, eV": 0.82}, {"from": "C", "to": "C", "in which": "the guest moves 1.38 Å", "top, eV": 0.56}, {"from": "C", "to": "A", "in which": "the guest moves 1.88 Å", "top, eV": 1.45}]}, "notes_on_the_results": {"doubts": ["A host atom's hop limits the path, and atoms can take wrong sites well under its top. Cycles with two host atoms on wrong sites weren't tried, so the barrier is an upper bound.", "The search stopped with hops still untried that might give a lower path."]}, "run_times": ["r²SCAN relaxation of the perfect supercell, in our DFT code (192 atoms): 121 s on 16 vCPUs (AMD EPYC).", "r²SCAN single points at the full cutoff, on the fine mesh with a search for lower electronic states, and on the coarse mesh, in our DFT code, 7 runs (191 to 192 atoms): 898 to 8,530 s each on 32 vCPUs (AMD EPYC, Intel Xeon).", "single points in PBEsol, RPBE, optB86b-vdW, in our DFT code, 3 runs (191 to 192 atoms): 211 to 327 s each on 8 vCPUs (AMD EPYC).", "relaxations of a reference crystal or molecule in each functional, in our DFT code, 8 runs (1 to 8 atoms): 6 to 29 s each on 8 vCPUs (AMD EPYC).", "a search for forms and paths with the learned potential PET-OMat-S 1.0, which only proposes structures (191 atoms): 2,753 s on 8 vCPUs (AMD EPYC).", "a stretch of the search for the lowest path, which is many r²SCAN relaxations and elastic bands, in our DFT code, 9 runs (191 atoms): 8 to 7,879 s each on 16 vCPUs (AMD EPYC, Intel Xeon, Intel Xeon Platinum 8259CL).", "single points in PBEsol, RPBE, optB86b-vdW, in our DFT code (191 atoms): 3,406 s on 16 vCPUs (AMD EPYC 9755).", "a search for single sites' forms with the learned potential PET-OMat-S 1.0, which only proposes structures, 2 runs (191 to 192 atoms): 151 to 901 s each on 4 vCPUs (AMD EPYC).", "r²SCAN relaxations of one site, in our DFT code, 2 runs (191 to 192 atoms): 93 to 349 s each on 8 vCPUs (AMD EPYC)."]}